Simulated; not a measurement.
{"formula": "K2C4O2S2·2H2O", "space_group": "P2_1/c", "property": "refractive index and optical absorption", "method": {"name": "r²SCAN+rVV10 by independent particles, moved to HSE06's gap, without excitons, local fields, phonons or spin–orbit coupling", "program": "dft", "known_error": "In our tests on 54 crystals with direct gaps over 1.2 eV, it missed the refractive index measured below the gap by 3% on average, while Abbe numbers were about a quarter too high, and absorption near the edge was often only half the measured."}, "notes": ["Local fields, which are strong in a molecule or a molecular ion, would lower the index most along its bonds, and can halve the birefringence, though they hardly changed a carbonate's.", "The onsets share the error of HSE06's gap. In our tests on 150 semiconductors to which it gave 1 to 4 eV, HSE06 missed the measured gap by 0.3 eV on average, and was up to about 1 eV too narrow in ionic ones.", "Coordinates of k are in the reciprocal axes of the conventional cell.", "The remaining notes are on the crystal's structure and ground state.", "The gap in r²SCAN+rVV10 is typically 20 to 30% too narrow, by our tests."], "structure": {"cell": {"a": 7.243, "b": 8.285, "c": 8.076, "beta": 112.66}, "sites": [["K", "4e", 0.1242, 0.1564, 0.2306], ["H", "4e", 0.1913, 0.5636, 0.0744], ["H", "4e", 0.2168, 0.7614, 0.6358], ["C", "4e", 0.3495, 0.0246, 0.9608], ["C", "4e", 0.4967, 0.0455, 0.8788], ["O", "4e", 0.1155, 0.6626, 0.0622], ["O", "4e", 0.1697, 0.056, 0.9157], ["S", "4e", 0.4953, 0.1161, 0.6847]], "relaxed_in": "r²SCAN+rVV10", "starting_structure": "a calculated one from the Materials Cloud three-dimensional crystals database, as copied in the data set Massive Atomic Diversity"}, "values": {"refractive_index_at_long_wavelengths": 2.0, "electronic_permittivity": 4.11, "refractive_index_at_589_nm": 2.58, "refractive_index_at_589_nm_by_polarisation": {"perpendicular to the bc plane": 1.9, "along b": 1.92, "along c": 3.93}, "birefringence_at_long_wavelengths": 0.702, "birefringence_at_589_nm": 2.035, "abbe_number": null, "onset_of_direct_absorption_at_1_per_μm_eV": 1.98, "onset_above_band_gap_eV": 0.0, "onset_of_direct_absorption_at_10_per_μm_eV": 2.11, "direct_absorption_at_589_nm_per_μm": 9.6, "efficiency_of_an_ideal_solar_cell_0.5_μm_thick_by_direct_absorption_percent": 22.8}, "ground_state": {"method": "r²SCAN+rVV10", "program": "dft", "energy_above_hull_meV_per_atom": 180, "magnetic_order": "none"}, "notes_on_the_results": {"notes": ["Every transition is moved up by 0.47 eV, which makes the least direct gap 1.98 eV, as in HSE06. That is also its band gap.", "The transition across r²SCAN+rVV10's least direct gap, at the zone-boundary point k = (0.5, 0, 0), is allowed: its Kane energy 2|p|²/m is 2.23 eV, as a mean over polarisations.", "Some polarisation reaches 1 per μm at 1.98 eV, but from 3.63 to 3.82 eV none does, and only at 3.99 eV do they all. The first polarisation lies along c and the last along b, 90° apart. In between, the strongest absorption falls back to 0.31 per μm, at 3.74 eV.", "Up to 9 eV, the mean ε₂, smoothed, has 6 peaks, of which the lowest in energy and the most prominent are 4.6 at 2.8 eV, 1.8 at 4.6 eV, 3.5 at 6.7 eV and 3.0 at 8.7 eV.", "Light of 589 nm lies above the direct gap, so the index there is the real part of a complex one, which we haven't tested and which can change fast with the wavelength. The mean index doesn't rise from 656 nm to 486, where it is 2.38 and 2.29, so it has no Abbe number.", "The mean indices, the absorption, its onsets and the efficiency are from n and k averaged over the three principal polarisations, whose permittivities are the eigenvalues of the complex tensor. The electronic permittivity is the mean of those eigenvalues in the static limit, and so needn't be the mean index squared. At 589 nm the three polarisations have indices of 1.90, 1.92 and 3.93, and coefficients 4πk/λ of under 0.01, 0.04 and 29 per μm. The onsets that are given for single polarisations are for linear ones, which needn't be these. Where the polarisations differ much, a real film or powder can be far from their mean, depending on its grains' size and orientation.", "Sunlight (AM1.5G) offers 14.9 mA/cm² above the band gap of 1.98 eV, of which a film 500 nm thick on a mirror, with no reflection at its front, absorbs 14.7. With only the radiative loss of a perfect absorber with that gap, a film's efficiency would be 22.8%.", "At photon energies where a polarisation has a negative ε₁ and an ε₂ under 0.05, it reflects light and hardly absorbs it, so its k counts as zero in the absorption, the onsets and the efficiency."]}, "run_times": {"this_property": ["HSE06 single point with band energies (32 atoms, 24 k-points, bands at 4 k-points): 57 s on 16 vCPUs (AMD EPYC).", "r²SCAN+rVV10 single point with independent-particle optics, 2 runs (32 atoms, 40 k-points): 21 s (1 k-point for the optics, 46 empty bands) and 4.3 min (96 empty bands) on 16 vCPUs (AMD EPYC).", "Together these used 90 vCPU-minutes."]}}